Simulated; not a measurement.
{"formula": "Cs3Y2NpTe6", "space_group": "C2/m", "property": "band gap", "method": {"name": "HSE06, without phonons or spin–orbit coupling", "program": "dft", "known_error": "We have no test on such magnets, and in our tests on four magnetic dioxides of actinides HSE06 missed the measured gap by 0.3 eV on average."}, "notes": ["Whether the gap is direct is judged in the zone of the magnetic cell, which is twice as large as the crystal's primitive cell and folds its bands.", "Spin–orbit coupling, which is left out, splits a partly filled f shell, and may change this gap markedly.", "The remaining notes are on the crystal's structure and ground state.", "A partly filled 5f shell has several states in r²SCAN, and a calculation can end in one that is up to 0.1 eV per atom above the lowest, with another gap and another ranking of the magnetic orders.", "The ground state's moments on neptunium are the spins alone, without the orbital moments that spin–orbit coupling brings. The real moments on neptunium, and their order, may be quite different, or they may vanish.", "r²SCAN+rVV10 can choose the wrong magnetic order, or give one to a crystal that really has none."], "caution": "The crystal's structure or ground state is in some doubt; see the notes after the results.", "values": {"band_gap_eV": 1.82, "gap_type": "indirect", "least_direct_gap_eV": 1.92, "band_gap_with_spin_orbit_eV": null}, "structure": {"cell": {"a": 7.866, "b": 13.647, "c": 9.243, "beta": 106.56}, "sites": [["Cs", "2a", 0, 0, 0], ["Cs", "4g", 0, 0.3354, 0], ["Y", "4h", 0, 0.167, 0.5], ["Np", "2d", 0, 0.5, 0.5], ["Te", "4i", 0.2246, 0, 0.6923], ["Te", "8j", 0.234, 0.3301, 0.6931]], "relaxed_in": "r²SCAN+rVV10", "starting_structure": "a calculated one from the Alexandria database"}, "ground_state": {"method": "r²SCAN+rVV10", "program": "dft", "energy_above_hull_meV_per_atom": 3, "band_gap_eV": 1.17, "band_gap_with_spin_orbit_eV": 0.89, "magnetic_order": "antiferromagnetic", "kind_of_order_is_decided_in_this_method": false}, "notes_on_the_results": {"notes": ["HSE06 with spin–orbit coupling isn't set up here for magnets. The change that the coupling makes in r²SCAN+rVV10 would leave a gap of 1.54 eV, but what it does to this partly filled shell there needn't hold in HSE06.", "The remaining notes are on the crystal's structure and ground state.", "The ground state's band edges weren't searched for again with spin–orbit coupling, so its gap with that may be too wide.", "Its orders lie further apart than couplings of spins could put them, mostly by their fillings of the 5f orbitals, so the order is in doubt."]}, "run_times": {"this_property": ["HSE06 single point with band energies, 2 runs (24 atoms, 6 k-points, bands at 6 k-points, spin-polarised): 28 to 29 min each on 32 vCPUs (Intel Xeon).", "PBEsol+U single point, 2 runs (24 atoms, 4 k-points, spin-polarised): 66 s to 21 min each on 4 vCPUs (Intel Xeon).", "PBEsol+U search for the lowest filling of the orbitals (24 atoms, 4 k-points, spin-polarised, light settings): 8.4 min on 4 vCPUs (Intel Xeon).", "Together these used 33 vCPU-hours."]}}